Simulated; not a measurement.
{"formula": "YNiIn", "space_group": "P-62m", "property": "electron–phonon coupling and superconductivity", "method": {"name": "Harmonic phonons and their coupling to the electrons by linear response in r²SCAN, without spin–orbit coupling, and then the isotropic Eliashberg equations, with an assumed μ* of 0.13, the conventional value (arXiv:cond-mat/9604124), which we take at the phonons' root mean square energy", "program": "dft", "known_error": "In our tests on 39 superconductors it gave 0.3 to 5.5 times the measured transition temperature, and typically 1.3 times, on 20 its λ was typically 1.5 times the value inferred from experiment, and a few metals that hardly superconduct, or don't, got transitions of up to 12 K."}, "notes": ["The mesh of phonons stands for a supercell 11 Å wide. The electrons' smearing of 0.4 eV, with which the phonons were calculated, can hide a weak charge-density wave. For the sums over the Fermi surface, the phonons and their coupling were interpolated onto a much denser mesh.", "In our test, V and two compounds of Ni got three to five times their measured transitions, and other crystals that are rich in V, Cr or Ni may too.", "Our own script gets the gap at 0 K, which is Δ and not 2Δ, from the isotropic transition by Mitrović's fit, the coherence length from that gap, and the penetration depth from λ and the plasma energy, as means over directions for a crystal without defects."], "caution": "Some of these results are doubtful; see the notes after them.", "structure": {"cell": {"a": 7.432, "c": 3.766}, "sites": [["Y", "3f", 0.4113, 0, 0], ["Ni", "1a", 0, 0, 0], ["Ni", "2d", "1/3", "2/3", 0.5], ["In", "3g", 0.7468, 0, 0.5]], "relaxed_in": "r²SCAN", "starting_structure": "a calculated one from the Materials Project"}, "values": {"electron_phonon_coupling_lambda": 0.6, "lambda_by_the_element_that_moves": {"Y": 0.2, "Ni": 0.18, "In": 0.21}, "three_lowest_branches_share_of_lambda_percent": 25, "most_strongly_coupled_share_of_the_zone_that_gives_half_of_lambda_percent": 43, "superconducting_temperature_K": 2.1, "superconducting_temperature_at_other_mu_star_K": {"0.10": 3.1, "0.16": 1.3}, "superconducting_temperature_anisotropic_K": 2.4, "superconducting_temperature_by_mcmillans_formula_K": 2.4, "superconducting_temperature_by_allen_and_dynes_formula_K": 2.4, "superconducting_gap_meV": 0.32, "gap_spread_percent": 48, "london_penetration_depth_nm": 66, "coherence_length_nm": 140, "sommerfeld_coefficient_with_phonon_enhancement_mJ_per_K2_per_mol_of_formula_units": 11, "states_of_both_spins_at_fermi_level_per_eV_per_atom": 0.94, "plasma_energy_eV": 3.8, "root_mean_square_fermi_speed_1e6_m_per_s": 0.34, "coupling_weighted_logarithmic_mean_phonon_energy_meV": 13, "coupling_weighted_root_mean_square_phonon_energy_meV": 15, "lambda_times_mean_square_phonon_energy_meV2": 130, "phonon_energy_below_which_half_of_lambda_lies_meV": 15, "highest_phonon_energy_meV": 26}, "ground_state": {"method": "r²SCAN", "program": "dft", "energy_above_hull_meV_per_atom": 3, "magnetic_order": "none"}, "notes_on_the_results": {"notes": ["The density of states is averaged over much less than 0.1 eV, and a mean over that range differs from it.", "The anisotropic transition temperature is from equations that let the gap vary over the Fermi surface, and follow the density of states away from the Fermi level. At a quarter of that temperature, the middle 90% of the states at the Fermi level have gaps of 0.26 to 0.43 meV, a spread of 48% of their mean.", "With an eighth of the points on the mesh for the Fermi surface, λ comes out within 1%, and the transition within 0.1 K. The density of states on the mesh for the Fermi surface is 5% below the converged one, so λ is probably about as much too low. The figure that is given for the states at the Fermi level is the converged one, and not the mesh's. The phonons' own mesh wasn't refined. At q = (0, 0, 0.5) and q = (0.5, 0, 0.5) in the reciprocal axes of the cell that is given, where a distortion would double the primitive cell, the phonons are merely interpolated, so an instability there could be missed.", "The Fermi level lies on a narrow peak, where the density of states is 28% above its mean over about 0.2 eV either way. The smeared phonons don't feel that peak, and scattering would wash it out, so λ may be too high. Spin fluctuations are left out, and if they are strong here they would lower the transition, or remove it.", "The remaining notes are on the crystal's structure and ground state.", "Learned potentials relaxed some other structures of this formula and put them higher, and DFT didn't calculate them, so one may still be lower."]}, "run_times": {"this_property": ["r²SCAN single point, 2 runs (9 atoms): 9 s (54 k-points) and 20 s (637 k-points) on 4 vCPUs (AMD EPYC).", "r²SCAN relaxation (9 atoms, 250 k-points, 5 steps): 27 s on 4 vCPUs (AMD EPYC).", "r²SCAN relaxation (9 atoms, 637 k-points, 8 steps): 19 s on 16 vCPUs (AMD EPYC).", "r²SCAN DFPT electron–phonon coupling with its ground state, Boltzmann resistivity and Eliashberg equations (9 atoms, 324 k-points, 12-point q-mesh, 6,144-point fine k- and q-mesh): 13 min on 60 vCPUs (Intel Xeon).", "Together these used 13 vCPU-hours."]}}